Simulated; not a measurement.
{"formula": "Ca2Zn3", "space_group": "Immm", "property": "Bader charges", "method": {"name": "r²SCAN, with Bader's analysis of the density", "program": "our DFT code", "known_error": "In our tests on over 100 crystals, our DFT code's and VASP's mean charges of an element differed by 0.01 e in the median, and by about 0.3 e at most, in perchlorates, where our DFT code's match a calculation with all the electrons."}, "notes": ["A Bader charge is not an oxidation state: in a salt it's usually smaller, and in an alloy it also counts how the atoms share the space.", "Our own script averages the atoms' charges, and gives any maximum of the density on a bond between two like atoms of a non-metal or metalloid to those atoms.", "Electrons between the atoms, as in an electride, count as an atom's unless the density has a maximum there."], "values": {"mean_charges_e": {"Ca": 1.31, "Zn": -0.87}, "mean_basin_volumes_Å3": {"Ca": 15.9, "Zn": 26.7}}, "structure": {"cell": {"a": 4.436, "b": 5.35, "c": 9.431}, "sites": [["Ca", "4i", 0, 0, 0.3074], ["Zn", "2b", 0, 0.5, 0.5], ["Zn", "4g", 0, 0.2519, 0]], "relaxed_in": "r²SCAN", "starting_structure": "a calculated one from the Alexandria database"}, "ground_state": {"method": "r²SCAN", "program": "our DFT code", "energy_above_hull_meV_per_atom": 4, "magnetic_order": "none"}, "run_times": {"this_property": ["Our DFT code, r²SCAN single point with Bader charges (5 atoms, 784 k-points): 17 s on 4 vCPUs (AMD EPYC)."]}}